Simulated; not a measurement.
{"formula": "Ge5SeS4", "space_group": "C2/m", "property": "surface energy and work function", "of": {"face": "(4 0 -1)", "terminations": ["S (out of SeS4), with 3 Ge (out of 5 Ge) at 1.60 Å and SeS4 at 3.16 Å beneath it as cut", "2 Ge (out of 5 Ge), with SeS3 (out of SeS4) at 1.55 Å and 5 Ge at 3.12 Å beneath it as cut"]}, "method": {"name": "r²SCAN on a slab", "program": "dft", "known_error": "In our r²SCAN tests, work functions were 0.2 eV too low on average and up to 0.7 (37 faces of 16 crystals), and five elements' mean surface energies within 21% of measurement; compounds' are untested."}, "notes": ["The surface stress is rough: in our test on one face of a metal, it went from 0.8 to 1.9 N/m with the mesh and the thickness.", "The cut isn't flat, but goes round some atoms.", "The cut breaks 20.2 Ge–S (2.66 to 2.86 Å) and 3.1 Ge–Se (2.76 Å) bonds per nm², for the two new faces together.", "The slab's two sides differ, so its energy and stress are their means, and any pair of numbers is in the order of the terminations.", "The slab is bare and stoichiometric. A learned potential (PET-OMat) chose its cut and starting positions, from which r²SCAN relaxed it, with its middle held. A reconstruction may have been missed, and no other thickness was tried."], "caution": "Some of these results are doubtful; see the notes after them.", "values": {"mean_surface_energy_J_per_m2": 0.28, "work_function_eV": null, "mean_tensile_surface_stress_averaged_over_directions_N_per_m": 0.4, "outer_atoms_move_out_from_slab_middle_A": [{"S": -0.13}, {"Ge": -0.21}]}, "structure": {"cell": {"a": 12.755, "b": 3.851, "c": 9.456, "beta": 119.45}, "sites": [["Ge", "2a", 0, 0, 0], ["Ge", "4i", 0.2046, 0, 0.8021], ["Ge", "4i", 0.4024, 0, 0.614], ["Se", "2c", 0, 0, 0.5], ["S", "4i", 0.1998, 0, 0.2923], ["S", "4i", 0.4049, 0, 0.105]], "relaxed_in": "r²SCAN", "starting_structure": "a calculated one from the Alexandria database", "slab": {"atoms": 40, "thickness_A": 12.6, "surface_cell": {"a": 3.85, "b": 16.83, "gamma": 83.4}}}, "ground_state": {"method": "r²SCAN", "program": "dft", "energy_above_hull_meV_per_atom": 156, "magnetic_order": "none"}, "notes_on_the_results": {"notes": ["The crystal has next to no gap, but the slab has one of 0.40 eV, and its Fermi level is taken at the middle of that. So its levels are unreliable, and aren't given as values.", "Relaxed in a learned potential, the crystal itself gains a little by distorting, which may have lowered this surface energy by up to 0.03 J/m².", "The atoms of so soft a crystal can stay where the learned potential left them, with forces under the limit, so the outer atoms' moves are unsure.", "Another cut of this face gives 0.32 J/m², as the mean of its two sides.", "The remaining notes are on the crystal's structure and ground state.", "The ground state's bands, in r²SCAN, touch or overlap only slightly, and that functional can close a real gap."]}, "run_times": {"this_property": ["The learned potential PET-OMat, first guess at the structure, which DFT may not use (10 atoms): 12 s on 4 vCPUs (AMD EPYC).", "The learned potential PET-OMat, screening and relaxations of candidate slabs, 2 runs (at most 128 atoms): 70 s (1 face) and 5.8 min (18 faces) on 16 vCPUs (AMD EPYC).", "r²SCAN relaxation in a fixed cell, 2 runs (40 atoms, 30 k-points, cell with vacuum): 3.3 min (5 steps) and 6.7 min (8 steps) on 16 vCPUs (Intel Xeon).", "r²SCAN single point, 3 runs: from 60 s (10 atoms, 1,260 k-points) to 4.8 min (40 atoms, 60 k-points, cell with vacuum) on 16 vCPUs, summing to 7.0 min.", "r²SCAN single point with band energies, 2 runs (40 atoms, 60 k-points, bands at 24 k-points, cell with vacuum): 3.4 to 3.5 min each on 16 vCPUs (Intel Xeon).", "Together these used 8.2 vCPU-hours.", "These runs were for 2 cuts of its faces together."]}}